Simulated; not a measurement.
{"formula": "SrEu2AsCl3", "space_group": "P4/mmm", "property": "relaxed structure and formation energy", "method": {"name": "r²SCAN+rVV10", "program": "dft"}, "notes": ["A learned potential took the relaxation's first steps, and DFT finished it. No distortion of lower symmetry was looked for, except any that an order of spins or orbitals brings, so the crystal may be unstable against one.", "The hull is built from a list of measured and predicted phases of these elements, in the same method. Most of those were relaxed by a learned potential and then loosely by DFT, which in a few left the potential's cell as it was.", "A label such as Cl1 counts that element's sites, in the structure's order.", "Our list of phases has no other structure of this formula, so none was compared.", "r²SCAN can make the volume of a compound of divalent Eu 5% too small."], "caution": "Some of these results are doubtful; see the notes after them.", "structure": {"cell": {"a": 5.95, "c": 6}, "sites": [["Sr", "1a", 0, 0, 0], ["Eu", "2e", 0, 0.5, 0.5], ["As", "1b", 0, 0, 0.5], ["Cl", "1d", 0.5, 0.5, 0.5], ["Cl", "2f", 0, 0.5, 0]], "relaxed_in": "r²SCAN+rVV10", "before_relaxation": {"source": "a calculated one from the Open Quantum Materials Database", "space_group": "P4/mmm", "cell": {"a": 5.974, "c": 5.983}, "sites": [["Sr", "1a", 0, 0, 0], ["Eu", "2e", 0, 0.5, 0.5], ["As", "1b", 0, 0, 0.5], ["Cl", "1d", 0.5, 0.5, 0.5], ["Cl", "2f", 0, 0.5, 0]]}}, "values": {"formation_energy_eV_per_atom": -2.341, "energy_above_hull_meV_per_atom": 49, "cohesive_energy_eV_per_atom": 4.3, "band_gap_eV": 0.0, "states_at_fermi_level_per_eV_per_atom": 0.04, "unenhanced_sommerfeld_coefficient_mJ_per_K2_per_mol_of_atoms": 0.11, "density_g_per_cm3": 4.48, "volume_Å3_per_atom": 30.35, "magnetic_order": "ferromagnetic", "kind_of_order_is_decided_in_this_method": false, "net_moment_μB_per_formula_unit": 14.0, "dimensions_of_bonding": 3, "is_polar": false, "nearest_neighbours_Å": {"Eu–As": 2.98, "Eu–Cl": 2.98, "Sr–Cl": 2.98}, "neighbours": {"Sr": "4 Cl at 2.98 Å and 2 As at 3.00 Å [SrCl₄As₂ octahedron]", "Eu": "2 As at 2.98 Å and 4 Cl (2 at 2.98 and 2 at 3.00 Å) [EuAs₂Cl₄ octahedron]", "As": "4 Eu at 2.98 Å and 2 Sr at 3.00 Å", "Cl1": "4 Eu at 2.98 Å", "Cl2": "2 Sr at 2.98 Å and 2 Eu at 3.00 Å"}, "lowest_mixture_of_other_formulas": [{"formula": "Eu2AsCl", "space_group": "C2/c", "share_of_atoms": 0.571, "formation_energy_eV_per_atom": -1.983, "structure_is_by_analogy": true}, {"formula": "SrCl2", "space_group": "Pnma", "share_of_atoms": 0.429, "formation_energy_eV_per_atom": -2.932, "structure_is_by_analogy": true}], "energy_above_that_mixture_meV_per_atom": 49}, "notes_on_the_results": {"notes": ["The states at the Fermi level are averaged over about 0.1 eV. Its bands overlap so little that this average may be what gives it most of them, so they and the Sommerfeld coefficient are only rough.", "Through its 2 As and 4 Cl, Sr shares edges with 8 Eu, and corners with 6 Sr (Sr–Cl/As–Sr 180°). Through its 2 As and 4 Cl, Eu shares edges with 4 Sr and 4 Eu, and corners with 6 Eu (Eu–Cl/As–Eu 180°).", "The formation energy is relative to fcc Sr (ferromagnetic in r²SCAN+rVV10, unlike the real metal; the moments lower that metal by about 8 meV per Sr atom), distorted bcc Eu (antiferromagnetic in r²SCAN+rVV10), grey As and Cl₂ molecules.", "The SrCl₂ in the mixture lies 9 meV per atom below a measured form, which is in space group Fm-3m (COD 1541509).", "The magnetic order is undecided, since the lowest states are too close to rank with confidence.", "It has no gap, as the valence and conduction bands overlap, by at least 0.11 eV. r²SCAN puts europium's filled 4f states too high, which often closes a gap, and then makes its magnetic order unreliable. In that functional the crystal's electrons nearly fill whole bands, so the real one may well be a semiconductor.", "r²SCAN+rVV10 can choose the wrong magnetic order in a metal."], "on_the_method": {"known_error": "On compounds with a large volume per atom in our tests, it missed measured formation enthalpies by 0.06 eV per atom and volumes by 1.7% on average. Its competing phases and elements may have used any of our builds. Put on one zero, their energies agreed within 0.13 meV per atom in nine of ten, but about one magnetic run in fifty ended in another state."}}, "run_times": {"relaxation_and_ground_state": ["The learned potential PET-OMat, first guess at the structure, which DFT may not use (7 atoms): 15 s on 4 vCPUs (Intel Xeon).", "r²SCAN+rVV10 single point, 5 runs (7 atoms, spin-polarised): from 22 s (48 k-points) to 27 s (256 k-points, light settings) on 4 vCPUs (Intel Xeon), summing to 2.1 min.", "r²SCAN+rVV10 single point, 9 runs (spin-polarised): from 6 s (14 atoms, 100 k-points, light settings) to 33 s (7 atoms, 392 k-points) on 16 vCPUs, summing to 2.4 min.", "r²SCAN+rVV10 relaxation (7 atoms, 192 k-points, spin-polarised, 4 steps): 20 s on 16 vCPUs (Intel Xeon).", "r²SCAN+rVV10 single point with band energies, 3 runs (7 atoms, 392 k-points, spin-polarised): from 11 s (bands at 123 k-points) to 31 s (bands at 323 k-points) on 16 vCPUs, summing to 55 s.", "Together these used 68 vCPU-minutes."]}}